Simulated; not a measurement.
{"formula": "SO2F2", "space_group": "P4_12_12", "property": "effective masses", "method": {"name": "r²SCAN+rVV10 without spin–orbit coupling or phonons, as the bare bands' conductivity masses, averaged over each edge's carriers at 300 K", "program": "The DFT code and BoltzTraP2 26.3.1"}, "notes": ["A carrier's mass is the harmonic mean over directions.", "The distance to the next band is the least at one k-point, among the states within 0.1 eV of the edge.", "A density-of-states mass gives the effective density of states at 300 K, and can lie under the conductivity mass where a band isn't parabolic.", "Values are capped at 50 mₑ. A heavier mass is only rough, and the interpolation's noise can make it far too light.", "Coordinates of k are in the reciprocal axes of the conventional cell.", "The remaining notes are on the crystal's structure and ground state.", "In a crystal of molecules, the gap in r²SCAN+rVV10 was typically 35 to 45% narrower than by G₀W₀ in our tests."], "caution": "Some of these results are doubtful; see the notes after them.", "values": {"electron_mass_mₑ": 0.72, "electron_masses_by_direction_mₑ": {"in the ab plane": 0.71, "along c": 0.73}, "electron_density_of_states_mass_mₑ": 0.71, "effective_density_of_conduction_states_at_300_K_per_cm3": 1.5e+19, "conduction_bottom_at": "Γ", "distance_to_the_next_conduction_band_eV": 0.75, "hole_mass_mₑ": 49, "hole_masses_by_direction_mₑ": {"in the ab plane": "over 50", "along c": 27}, "hole_density_of_states_mass_mₑ": 38, "effective_density_of_valence_states_at_300_K_per_cm3": 5.8e+21, "valence_top_at": "near k = (0.44, 0, 0)", "distance_to_the_next_valence_band_eV": 0.0}, "structure": {"cell": {"a": 5.055, "c": 11.078}, "sites": [["S", "4a", 0.0782, 0.0782, 0], ["O", "8b", 0.0057, 0.3346, 0.9626], ["F", "8b", 0.0133, 0.1179, 0.4021]], "relaxed_in": "r²SCAN+rVV10", "starting_structure": "a calculated one from the Materials Project"}, "ground_state": {"method": "r²SCAN+rVV10", "program": "dft", "energy_above_hull_meV_per_atom": 0, "magnetic_order": "none"}, "notes_on_the_results": {"notes": ["Holes, whose edge lies at a point near k = (0.44, 0, 0): 83 mₑ in the ab plane and 26.9 along c, with a harmonic mean of 48.8. Their density-of-states mass, with all bands and valleys, is 37.6 mₑ. At the edge's own wavevector, the next band lies 0.02 eV lower. Among the states within 0.1 eV of the edge, that vertical distance falls to zero."], "on_the_method": {"known_error": "We have no test on crystals of molecules or on bands as narrow as its holes', whose masses depend strongly on the functional, and whose real carriers often hop as small polarons."}}, "run_times": {"this_property": ["r²SCAN+rVV10 single point with band energies, 5 runs (20 atoms, 32 k-points): from 8 s (bands at 30 k-points) to 33 s (bands at 320 k-points) on 16 vCPUs (AMD EPYC), summing to 95 s.", "r²SCAN+rVV10 single point with band energies, 2 runs (20 atoms, 32 k-points): 11 s (bands at 1 k-point) and 17 s (bands at 13 k-points) on 4 vCPUs (AMD EPYC).", "BoltzTraP2, band interpolation and Boltzmann transport (20 atoms, 10 bands, 180 irreducible k-points): 9 s on 4 vCPUs (AMD EPYC).", "Together these used 28 vCPU-minutes."]}}